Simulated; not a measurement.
{"step": "PtCl2(CO)2* → PtCl2(CO)* + CO*", "covered_by": "Pt*, 28 in the cell, or 17.7 a nm²", "face": "PtSi(011)", "about": "Part of a network of reactions for the thermal atomic layer deposition of PtSi on itself. The slab was cut from the crystal at rev-vdW-DF2's lattice (a = 5.657, b = 3.626, c = 5.967 Å), and is 8.2 Å thick, with its lowest 50% of atoms held and Si outermost. In rev-vdW-DF2 it had the lowest surface energy of 37 endings of 9 low-index faces that aren't polar, each in its smallest cell, at chemical potentials midway between those of the film's equilibria with its two neighbouring solids. In rev-vdW-DF2's tests of this slab with Cl, CO and an adatom, a finer k-mesh than the energies' moved an energy of adsorption by up to 0.02 eV (1.4%), and more held layers by 0.11 eV (9.7%), where the percentages are of those energies' mean size.", "method": "Plane-wave PAW DFT in our DFT code. rev-vdW-DF2 made the structures and vibrations, from starts that learned potentials proposed, and r²SCAN+rVV10, optB88-vdW and RPBE are single points on those structures. optB88-vdW is close kin to rev-vdW-DF2, so their agreement shows little. RPBE has no dispersion, so it binds large fragments too weakly, to the slab and to each other. A star marks what is adsorbed. Energies are electronic, with no zero-point energy unless they say so. PET-MAD ran with D3 dispersion. The slab is Pt48Si48, with its lowest 48 atoms held, in a cell of 1.58 nm² by 27.5 Å, with a dipole correction. Its k-mesh is 2×2 shifted for structures and 2×2 shifted for energies, which are extrapolated from a Gaussian smearing of 0.2 eV. Each energy had a search for lower electronic states. rev-vdW-DF2's also tested for a magnet, and the other methods have spin only where it found one. In a bond or a structure the slab's atoms are marked (s) and the layer's (l), and z is from the slab's highest atom under the layer alone. Atoms count as bonded within 1.22 times the sum of their covalent radii plus 0.1 Å, and hollows of different stacking aren't told apart. Wavenumbers are with the slab held still, so by the reduced mass the stretch of a bond to one of its atoms is too low, by up to about half where that atom is much the lighter. The layer is held still too, so the stretch of a heavy atom's bond to one of its light atoms can be several times too low. The layer serves as the surface. Its atoms stay near their places in the lowest arrangement found in which all touch the slab, and none of the slab's moves by over about 1.8 Å. Each energy is taken against that layer alone. Whatever the equation names is added to the whole layer. Whether such a layer would form, or last at a process's temperature, isn't tested here. Each reactant and product is at its lowest found, in a cell of its own with the whole layer.", "the_layer_alone_in_rev-vdW-DF2": {"copies_by_their_bonds": {"Pt to 1 Si": 14, "Pt to 1 Pt and 2 Si": 4, "Pt to 2 Pt and 1 Si": 4, "Pt to 1 Pt and 1 Si": 4, "Pt to 3 Pt and 2 Si": 2}, "contacts_of_bonding_length_between_copies": {"Pt–Pt": 84}, "it_rebuilds_the_face": "It moves atoms of the slab by up to about 1.1 Å."}, "search": "The learned potential PET-MAD began 18 scans and 40 guesses with the bonds half made, and refined the lowest. DFT tried 3 of its lowest paths, and a lower one may exist. Moves between sites are taken to be faster than the step.", "known_errors": ["Against 15 barriers of small molecules on Ru, Rh, Ir and NiAl, derived from measurements (three are those of functionals that match molecular beams, one of them RPBE), the mean absolute error was 0.41 eV (46% of the mean size) in rev-vdW-DF2, 0.50 (55%) in r²SCAN+rVV10, 0.35 (39%) in optB88-vdW and 0.16 (18%) in RPBE. On average rev-vdW-DF2 put the 7 from the gas 0.56 eV (77%) too low, the 5 splittings on the surface 0.29 eV (31%) too low and the 3 recombinations 0.28 eV (22%) too high. In rev-vdW-DF2, 29 differences between them of over 0.2 eV (0.87 on average) were 58% off, and 86% had the right sign. So rev-vdW-DF2 missed our pass mark (0.2 eV and 25%, with differences under 50% off and 85% right in sign). RPBE met it. Trends between faces are barely tested. No measured case had a halogen, a precursor or a large ligand, or was on Mo or a silicide.", "In all 26 whole reactions that were checked against tabulated enthalpies (of metal halides, carbonyls and RuO₄), all four methods put the way from the gaseous precursor to the film too far uphill, by a mean 1.6 to 1.9 eV a molecule (47% to 57% of the mean size). Their spread doesn't show this error, and how it's shared among the steps is unknown.", "That check is of clean faces. Among spectators only two values were checked, water's binding among O on Ru and CO's barrier to burning among O on Rh (with 0.44 of a layer, against the measured 0.5), and the mean absolute error was 0.18 eV (20% of the mean size) in rev-vdW-DF2, 0.33 (37%) in r²SCAN+rVV10, 0.18 (21%) in optB88-vdW and 0.27 (30%) in RPBE. These are too few for a pass.", "A lower arrangement may exist. A fragment that is no step's reactant has seldom had such a start.", "Of 161 random states and tops on covered faces, a search twice as long from another seed found one lower by over 0.1 eV for 29 (18%), by 1.12 eV at most, and only a higher one for 25. It found one for 1 of the 2 that had none.", "In 14 random cases with no spin in the narrower cells, VASP's r²SCAN+rVV10 gave the saddles' heights over their two ends within 0.008 eV of this program's on average (1.0% of their mean size), and 0.04 eV at worst."], "outcome": "The top is a saddle that was converged on DFT's forces, with a negative curvature along its mode. DFT relaxations from its two sides gave the structures before and after it. Those could stop at 0.05 eV/Å, so either may be a shelf and no true minimum.", "top_above_the_reactants_eV": {"covered": {"rev-vdW-DF2": 0.01, "r²SCAN+rVV10": 0.0, "optB88-vdW": 0.01, "RPBE": 0.01, "range": "0.01 eV, of values near zero (0.01 eV without RPBE)"}}, "top_above_the_free_molecule_eV": {"covered": {"rev-vdW-DF2": -2.69, "r²SCAN+rVV10": -2.97, "optB88-vdW": -2.77, "RPBE": -1.16, "range": "1.81 eV, 75% of their mean size (0.28 eV without RPBE)", "signs": "agree"}}, "rates": {"about": "By transition-state theory, at kT/h over the highest in free energy of the top and the two sides, with no tunnelling, diffusion or count of equivalent paths. Where two fragments meet, a constant is per site, and is to be multiplied by both coverages. The adsorbate's atoms vibrate harmonically on a rigid slab, with imaginary modes and those under 50 cm⁻¹ raised to that, which understates the entropy of what is loosely bound. They leave out the layer's own vibrations and the entropy of its arrangements. The products apart have no energy here, so no rise to them is counted.", "°C": [200, 300, 400], "forward": {"rev-vdW-DF2_zero_point_change_to_the_top_eV": -0.01, "rev-vdW-DF2_prefactor_over_the_top_at_300_°C_per_s": "4.4e+12", "log10_rate_constant_per_s": {"rev-vdW-DF2": [12.6, 12.6, 12.7], "r²SCAN+rVV10": [12.7, 12.8, 12.8], "optB88-vdW": [12.6, 12.7, 12.7], "RPBE": [12.6, 12.6, 12.7], "range": [0.1, 0.2, 0.1], "range_without_RPBE": [0.1, 0.2, 0.1]}}, "from_the_gas": {"about": "Of an ideal gas that is trapped at every collision, and then either leaves or takes this step, on 15 sites a nm².", "collisions_per_site_and_s_at_10_Pa": [4500.0, 4100.0, 3800.0], "log10_chance_per_collision": {"rev-vdW-DF2": [0.0, 0.0, 0.0], "r²SCAN+rVV10": [0.0, 0.0, 0.0], "optB88-vdW": [0.0, 0.0, 0.0], "RPBE": [0.0, 0.0, 0.0], "range": [0.0, 0.0, 0.0], "range_without_RPBE": [0.0, 0.0, 0.0]}}}, "in_rev-vdW-DF2": {"apart": {"PtCl2(CO)2*": "Pt to 2 Pt; C to 1 Pt (×2); Cl to 1 Pt (×2)"}, "along_the_path": {"before": {"eV_against_the_top_on_the_structures_mesh": -0.01, "parting_Pt1–C2_Å": 2.12, "bonded": "Pt to 2 Pt; C to 1 Pt (×2); Cl to 1 Pt (×2)"}, "top": {"eV_against_the_top_on_the_structures_mesh": 0.0, "parting_Pt1–C2_Å": 2.31, "bonded": "Pt to 2 Pt; C to 1 Pt (×2); Cl to 1 Pt (×2)"}, "after": {"eV_against_the_top_on_the_structures_mesh": -0.47, "parting_Pt1–C2_Å": 3.6, "bonded": "Pt to 3 Pt; C to 1 Pt (×2); Cl to 1 Pt (×2)"}}, "at_the_top": {"bonds_to_the_slab_Å": {"Pt1–Pt(l)": [2.71, 2.74], "C2–Pt(l)": [1.89], "C4–Pt(l)": [1.96], "Cl6–Pt(l)": [2.54], "Cl7–Pt(l)": [2.4]}, "own_bonds_Å": {"Pt1–C2": 2.31, "C2–O3": 1.16, "Pt1–C4": 2.01, "C4–O5": 1.18, "Pt1–Cl6": 2.39, "Pt1–Cl7": 2.42}, "bader_charge_e": -0.47, "bader_charges_e": {"Pt1": 0.42, "C2": 0.97, "O3": -1.05, "C4": 0.93, "O5": -1.05, "Cl6": -0.35, "Cl7": -0.35}, "work_function_eV": {"the_layer_alone": 5.58, "with_it": 5.9}, "wavenumbers_cm-1": "135i 41 45 61 73 98 107 109 153 220 225 229 242 254 393 408 452 464 524 1840 1933", "structure_Å": "Pt1 0.00 0.00 3.58; C2 1.83 -1.16 4.38; O3 2.05 -1.26 5.51; C4 1.11 1.67 3.70; O5 1.40 2.40 4.57; Cl6 -1.92 1.36 3.99; Cl7 -1.34 -1.98 3.90; Pt(l) 2.05 -1.42 2.51; Pt(l) 1.41 1.49 1.77; Pt(l) -2.61 2.60 1.88; Pt(l) -0.04 -3.14 2.25"}}, "notes": ["The clean face's top is no saddle."], "doubts": ["Some of these results are doubtful; see the notes after them."], "notes_on_the_results": {"doubts": ["PtCl2(CO)2* moves distant atoms of the slab or the layer by up to 0.7 Å, so its energy may include a change of the face itself.", "In rev-vdW-DF2 1 of 4 starts of PtCl2(CO)2* didn't stay as they were. The lowest of those became PtCl2(CO)* + CO*, 0.46 eV below the given state, which may be short-lived.", "The top moves distant atoms of the slab or the layer by up to 0.72 Å, so its energy may include a change of the face itself."]}, "run_times": ["a search for a fragment's layers with the learned potential PET-MAD (128 atoms): 9,086 s on 16 vCPUs (AMD EPYC).", "anneals by molecular dynamics, and relaxations with a learned potential, and not DFT (124 atoms): 121 s on one shared H100.", "relaxations with a learned potential, and not DFT (124 atoms): 1 s on one shared H100.", "rev-vdW-DF2 relaxation of a slab in our DFT code, 5 runs (124 atoms): 258 to 507 s each on 16 vCPUs (AMD EPYC, Intel Xeon).", "rev-vdW-DF2 single point on a slab in our DFT code, with a search for lower electronic states, 4 runs (124 to 131 atoms): 82 to 1,051 s each on 16 vCPUs (AMD EPYC, Intel Xeon).", "a search for a fragment's poses with the learned potential PET-MAD (131 atoms): 1,646 s on 16 vCPUs (Intel Xeon).", "a search for a step's saddles with the learned potential PET-MAD, 2 runs (131 atoms): 1,024 to 1,945 s each on 16 vCPUs (Intel Xeon).", "rev-vdW-DF2 search for a saddle and its ends in our DFT code, with the learned potential PET-MAD choosing the steps (131 atoms): 2,471 s on 16 vCPUs (AMD EPYC).", "r²SCAN+rVV10 single point on a slab in our DFT code, with a search for lower electronic states, 2 runs (124 to 131 atoms): 275 to 641 s each on 16 vCPUs (AMD EPYC, Intel Xeon).", "optB88-vdW single point on a slab in our DFT code, with a search for lower electronic states, 2 runs (124 to 131 atoms): 127 to 150 s each on 16 vCPUs (Intel Xeon).", "RPBE single point on a slab in our DFT code, with a search for lower electronic states, 2 runs (124 to 131 atoms): 66 to 75 s each on 16 vCPUs (AMD EPYC, Intel Xeon).", "rev-vdW-DF2 force constants of an adsorbate by finite differences in our DFT code, 2 runs (131 atoms): 918 to 1,554 s each on 16 vCPUs (Intel Xeon)."]}